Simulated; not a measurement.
{"formula": "Yb5Pb3", "space_group": "P6_3/mcm", "property": "dilute substitutional solute", "of": {"solute": "Hf"}, "method": {"name": "r²SCAN supercell, relaxed in a fixed cell and corrected for its strain", "program": "dft", "known_error": "In pure non-magnetic metals, plain r²SCAN missed 22 measured heats of solution by 0.13 eV on average and up to 0.5, 32 changes of volume by 0.6 Å³ and up to 3.8, with transition metals' the worst, and 18 bindings with a vacancy by 0.07 eV and up to 0.2, and all three heats at saturation were 0.3 to 0.7 eV too high; no compound was checked; no magnet was checked in this functional."}, "notes": ["One atom of Hf took the place of one of Yb or Pb in a ferromagnetic supercell of 48 atoms that repeats every 11.4 Å, and the atoms were relaxed in the fixed cell. Each of three unlike sites was calculated.", "An element's sites are numbered in the order in which the structure lists them.", "The values leave out spin–orbit coupling.", "The remaining notes are on the crystal's structure and ground state.", "r²SCAN binds trivalent Yb too weakly, by about 0.6 eV for each Yb atom beyond its usual error, and divalent YbCl₂ by 0.4, in our tests against measurement. It also puts Yb's filled 4f levels too high, which narrows the gap of a compound of divalent Yb or closes it."], "caution": "The crystal's structure or ground state is in some doubt; see the notes after the results.", "values": {"replaces": "Yb", "site": ["Yb", "4d", "1/3", "2/3", 0], "heat_of_solution_from_its_element_eV": 0.78, "chemical_potential_of_the_replaced_atom_for_that_heat_from_its_element_eV": -0.55, "heat_of_solution_at_saturation_eV": 0.78, "change_of_volume_Å3_per_solute_atom": -17.4}, "structure": {"cell": {"a": 9.199, "c": 6.812}, "sites": [["Yb", "4d", "1/3", "2/3", 0], ["Yb", "6g", 0.2742, 0, 0.25], ["Pb", "6g", 0.6223, 0, 0.25]], "relaxed_in": "r²SCAN", "starting_structure": "a measured one from the Crystallography Open Database"}, "ground_state": {"method": "r²SCAN", "program": "dft", "energy_above_hull_meV_per_atom": 0, "magnetic_order": "ferromagnetic", "kind_of_order_is_decided_in_this_method": false}, "notes_on_the_results": {"notes": ["Its heat of solution on Yb1 is 0.78 eV, counted from hcp Hf (space group P6_3/mmc). That is for the growth of the host that favours the solute most, with a chemical potential, counted from the element at 0 K, of −0.55 eV for Yb, in equilibrium with solid Yb₅Pb₄ (structure by analogy). The heat would be 0.80 eV on Yb2 and 2.76 eV on Pb, in the growth that favours each. None of the compounds of Hf that were calculated would form first in that growth, so the heat at saturation is the same. The higher the heat at saturation, the less dissolves.", "With the Hf on Yb1, relaxing moves the nearest atoms: 6 Pb by 0.09 Å inwards; 8 Yb by 0.02 Å inwards on average. The Hf stays on the site, and as nearest neighbours has 6 Pb at 3.26 Å and 8 Yb at 3.36 to 3.77 Å. By the cell's stress and the host's bulk modulus, each atom of Hf would shrink the crystal by 17.4 Å³, or 56% of a mean atom's volume. For the fixed cell's strain, 0.02 eV has been taken off its energy there. The Hf has next to no moment. It changes the crystal's net moment by −1.02 μB.", "On Yb2 the Hf would change the volume by −13.7 Å³, has next to no moment, and has 5 Pb at 2.95 to 3.39 Å. On Pb it would change the volume by −1.9 Å³, has a moment of 0.82 μB along the host's, and has 2 Pb at 3.13 to 3.87 Å and 9 Yb at 3.20 to 3.91 Å.", "No site between the atoms was calculated. Each cell was relaxed again after the Hf had been pushed 0.3 Å off its place, so that no symmetry could hold it. That gained no more than 0.02 eV. A lower form may still have been missed. Zero-point motion and the entropy of vibrations are left out.", "The remaining notes are on the crystal's structure and ground state.", "Learned potentials relaxed some other structures of this formula and put them higher, and DFT didn't calculate them, so one may still be lower.", "The magnetic order is undecided, since the lowest states are too close to rank with confidence. DFT often gives a metal weak moments that the real one lacks, so this one's may not be real.", "Spin–orbit coupling takes the ground state's density of states at the Fermi level from 2.32 to 5.83 per eV per atom. So large a change may come from a sharp peak, and is then unreliable."]}, "run_times": {"this_property": ["Choice of a supercell: 3 s on 16 vCPUs (Intel Xeon).", "r²SCAN single point, 6 runs (spin-polarised): from 79 s (16 atoms, 324 k-points) to 48 min (48 atoms, 108 k-points) on 16 vCPUs (Intel Xeon), summing to 85 min.", "r²SCAN relaxation in a fixed cell, 9 runs (48 atoms, 3×3×3 k-mesh, spin-polarised): from 3.3 min (3 steps) to 38 min (8 steps) on 16 vCPUs (Intel Xeon), summing to 2.1 h.", "Together these used 56 vCPU-hours.", "Its runs, timed or not, include those on the perfect crystal, but not any shared ones behind its elements' energies and its competing phases."]}}